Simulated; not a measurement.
{"formula": "ScTaIr2", "space_group": "Pm", "property": "Bader charges", "method": {"name": "r²SCAN, with Bader's analysis of the density", "program": "our DFT code", "known_error": "In our tests on over 100 crystals, our DFT code's and VASP's mean charges of an element differed by 0.01 e in the median, and by about 0.3 e at most, in perchlorates, where our DFT code's match a calculation with all the electrons."}, "notes": ["A Bader charge is not an oxidation state: in a salt it's usually smaller, and in an alloy it also counts how the atoms share the space.", "Our own script averages the atoms' charges, and gives any maximum of the density on a bond between two like atoms of a non-metal or metalloid to those atoms.", "Electrons between the atoms, as in an electride, count as an atom's unless the density has a maximum there.", "The values leave out spin–orbit coupling."], "structure": {"cell": {"a": 2.971, "b": 4.578, "c": 4.856, "beta": 95.19}, "sites": [["Sc", "1a", 0, 0, 0], ["Ta", "1b", 0.103, 0.5, 0.5605], ["Ir", "1a", 0.5811, 0, 0.4763], ["Ir", "1b", 0.4983, 0.5, 0.0709]], "relaxed_in": "r²SCAN", "starting_structure": "a calculated one from the Alexandria database"}, "values": {"mean_charges_e": {"Sc": 1.6, "Ta": 1.43, "Ir": -1.52}, "mean_basin_volumes_Å3": {"Sc": 9.4, "Ta": 13.3, "Ir": 21.5}}, "ground_state": {"method": "r²SCAN", "program": "our DFT code", "energy_above_hull_meV_per_atom": 85, "magnetic_order": "none"}, "run_times": {"this_property": ["Our DFT code, r²SCAN single point with Bader charges (4 atoms, 3,168 k-points): 22 s on 16 vCPUs (Intel Xeon)."]}}